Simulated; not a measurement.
{"formula": "Mg2Au3", "space_group": "Fdd2", "property": "orbital make-up of the electronic states", "method": {"name": "r²SCAN, with Löwdin's projections of the states", "program": "our DFT code", "known_error": "In our tests on 61 crystals, our DFT code and VASP agreed within 0.05 eV on a centre and 1 point on a share nine times in ten, but another choice of orbitals often changes a share by 10 to 60% of itself, and typically moves a centre by 0.1 eV, or by 0.3 for an early metal's d and 0.7 for a metal's p."}, "notes": ["Our DFT code projects the states on free atoms' orbitals, made orthogonal by Löwdin's method, and our own script averages over energy, so counts and shares are approximate.", "A shell's centre is the mean energy of the middle 80% of its filled states, over all its element's atoms, and its marks are the means around their 10% and 90% points. Its count includes its share of the bonds, so a formally empty shell has one too.", "Energies are from the Fermi level, and states are counted down to −12 eV. A shell may have gaps between its marks, so its centre is a mean and needn't be a level. Weight in a distant band can pull a mark far out, and the centre too.", "Densities of states are of both spins, and are converged to about 5%, except beside narrow peaks and in dips. Those at the Fermi level are averaged over about 0.1 eV, so beside a steep edge they take in its tail.", "These states are calculated without spin–orbit coupling, which would split Au 5d."], "caution": "Some of these results are doubtful; see the notes after them.", "structure": {"cell": {"a": 9.63, "b": 13.869, "c": 5.246}, "sites": [["Mg", "16b", 0.0347, 0.1965, 0], ["Au", "8a", 0, 0, 0.0585], ["Au", "16b", 0.0412, 0.1072, 0.5275]], "relaxed_in": "r²SCAN", "starting_structure": "a calculated one from the Alexandria database"}, "values": {"filled_shells": {"Au 5d": {"electrons_per_atom": 9.8, "centre_eV": -4.88, "lower_mark_eV": -6.3, "upper_mark_eV": -3.3}}, "states_at_the_fermi_level_per_eV_per_atom": 0.27, "mean_states_per_eV_per_atom_in_ranges_from_the_fermi_level": {"−1.5 to 0 eV": 0.28, "−0.3 to 0 eV": 0.28, "0 to 0.3 eV": 0.23, "0 to 1.5 eV": 0.22}, "shares_at_the_fermi_level_percent": {"Au 5d": 12, "the rest": 88}, "states_at_the_fermi_level_per_eV_per_atom_of_its_element": {"Au 5d": 0.053}}, "ground_state": {"method": "r²SCAN", "program": "our DFT code", "energy_above_hull_meV_per_atom": 30, "magnetic_order": "none"}, "notes_on_the_results": {"notes": ["Within 1.5 eV of the Fermi level the density of states, per eV and atom and averaged over about 0.1 eV, is highest (0.33) at the upper end of that range. Within 1.5 eV of the Fermi level it is lowest (0.16) at +0.60 eV.", "The rest of the states lies in shells that aren't named, such as most elements' outer s, or in no orbital, as between the atoms. At the Fermi level it is so large that the named shells are a poor description. Most metals' empty p shells aren't projected on, so their neighbours' counts and shares take in part of that weight.", "The remaining notes are on the crystal's structure and ground state.", "The crystal lies 30 meV per atom above another structure of this formula, one from Alexandria in space group I4/mmm."]}, "run_times": {"this_property": ["Our DFT code, r²SCAN single point with density of states (10 atoms, 8×8×8 k-mesh, 15×15×15 k-mesh for the density of states): 79 s on 16 vCPUs (Intel Xeon)."]}}